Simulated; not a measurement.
{"formula": "Sn2GeS4", "space_group": "Cm", "property": "orbital make-up of the electronic states", "method": {"name": "r²SCAN+rVV10, with Löwdin's projections of the states", "program": "our DFT code", "known_error": "In our tests on 61 crystals, our DFT code and VASP agreed within 0.05 eV on a centre and 1 point on a share nine times in ten, but another choice of orbitals often changes a share by 10 to 60% of itself, and typically moves a centre by 0.1 eV, or by 0.3 for an early metal's d and 0.7 for a metal's p."}, "notes": ["Our DFT code projects the states on free atoms' orbitals, made orthogonal by Löwdin's method, and our own script averages over energy, so counts and shares are approximate.", "A shell's centre is the mean energy of the middle 80% of its filled states, over all its element's atoms, and its marks are the means around their 10% and 90% points. Its count includes its share of the bonds, so a formally empty shell has one too.", "Energies are from the valence-band top, and states are counted down to −17 eV. A shell may have gaps between its marks, so its centre is a mean and needn't be a level. Weight in a distant band can pull a mark far out, and the centre too.", "The shares of the highest filled and the lowest empty state are means over any states that are degenerate with them. Those within 0.3 eV can differ, since a flatter band nearby can outweigh that state.", "The rest of the states lies in shells that aren't named, such as most elements' outer s, or in no orbital, as between the atoms.", "These states are calculated without spin–orbit coupling, which would split Sn 5p."], "caution": "The crystal's structure or ground state is in some doubt; see the notes after the results.", "values": {"filled_shells": {"Sn 5s": {"electrons_per_atom": 1.8, "centre_eV": -6.35, "lower_mark_eV": -10.0, "upper_mark_eV": -1.4}, "Sn 5p": {"electrons_per_atom": 1.7, "centre_eV": null, "lower_mark_eV": null, "upper_mark_eV": -2.0}, "Ge 4s": {"electrons_per_atom": 1.2, "centre_eV": -11.43, "lower_mark_eV": -15.7, "upper_mark_eV": -7.7}, "Ge 4p": {"electrons_per_atom": 2.2, "centre_eV": null, "lower_mark_eV": null, "upper_mark_eV": -3.9}, "S 3p": {"electrons_per_atom": 4.6, "centre_eV": -3.79, "lower_mark_eV": -7.2, "upper_mark_eV": -1.9}}, "shares_within_0.3_eV_of_the_valence_band_top_percent": {"S 3p": 56, "Sn 5s": 35, "Sn 5p": 6, "the rest": 3}, "shares_within_0.3_eV_of_the_conduction_band_bottom_percent": {"Sn 5p": 46, "S 3p": 24, "Ge 4s": 14, "Ge 4p": 4, "the rest": 12}, "shares_of_the_highest_filled_state_percent": {"S 3p": 54, "Sn 5s": 39, "Sn 5p": 4, "the rest": 3}, "shares_of_the_lowest_empty_state_percent": {"Sn 5p": 40, "S 3p": 23, "Ge 4s": 14, "Ge 4p": 9, "the rest": 14}}, "structure": {"cell": {"a": 9.268, "b": 7.533, "c": 6.166, "beta": 119.34}, "sites": [["Sn", "4b", 0, 0.2298, 0], ["Ge", "2a", 0.3647, 0, 0.4625], ["S", "2a", 0.3454, 0, 0.083], ["S", "2a", 0.6079, 0, 0.8245], ["S", "4b", 0.2518, 0.2545, 0.4674]], "relaxed_in": "r²SCAN+rVV10", "starting_structure": "a calculated one from the Alexandria database"}, "ground_state": {"method": "r²SCAN+rVV10", "program": "our DFT code", "energy_above_hull_meV_per_atom": 85, "magnetic_order": "none"}, "notes_on_the_results": {"notes": ["Part of Sn 5p lies far down, among the s bands, which pull its lower mark down to −13.4 eV, and can pull its centre too, which comes out at −4.99 eV, so neither is given as a value.", "Part of Ge 4p lies far down, among the s bands, which pull its lower mark down to −14.1 eV, and can pull its centre too, which comes out at −7.77 eV, so neither is given as a value.", "The remaining notes are on the crystal's structure and ground state.", "Another structure of this formula, one built by analogy with a form of Sn₂SiS₄, in space group P2_1/c, lies 63 meV per atom below the crystal.", "At its size, the gap in r²SCAN+rVV10 is typically 20 to 40% too narrow, by our tests, and can be under half the real one."]}, "run_times": {"this_property": ["Our DFT code, r²SCAN+rVV10 single point with density of states (7 atoms, 6×6×6 k-mesh, 1,100-point k-mesh for the density of states): 54 s on 16 vCPUs (Intel Xeon)."]}}